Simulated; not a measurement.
{"formula": "SrYAgS3", "space_group": "Cmcm", "property": "band gap", "method": {"name": "HSE06, without phonons or spin–orbit coupling, but for the values that name the coupling", "program": "dft", "known_error": "In our tests on 80 compounds of Cu or Ag, HSE06 missed the measured gap by 0.35 eV on average, and was usually too narrow."}, "notes": ["Coordinates of k are in the reciprocal axes of the conventional cell."], "caution": "The crystal's structure or ground state is in some doubt; see the notes after the results.", "values": {"band_gap_eV": 2.67, "gap_type": "indirect", "valence_top_at": "Γ", "conduction_bottom_at": "zone-boundary point k = (0, 1, 0)", "least_direct_gap_eV": 2.88, "least_direct_gap_at": "zone-boundary point k = (0, 1, 0)", "band_gap_with_spin_orbit_eV": 2.66}, "structure": {"cell": {"a": 4.043, "b": 13.286, "c": 10.312}, "sites": [["Ag", "4c", 0, 0.4731, 0.25], ["Sr", "4c", 0, 0.7509, 0.25], ["Y", "4a", 0, 0, 0], ["S", "4c", 0, 0.0874, 0.25], ["S", "8f", 0, 0.3619, 0.0562]], "relaxed_in": "r²SCAN", "starting_structure": "a calculated one from the Open Quantum Materials Database"}, "ground_state": {"method": "r²SCAN", "program": "dft", "energy_above_hull_meV_per_atom": 29, "band_gap_eV": 2.12, "magnetic_order": "none"}, "notes_on_the_results": {"notes": ["The gap with spin–orbit coupling is HSE06's, less the 0.01 eV that the coupling takes from the gap in r²SCAN on this structure.", "The remaining notes are on the crystal's structure and ground state.", "Another structure of this formula, one from OQMD in space group C2/m, lies 26 meV per atom below the crystal."]}, "run_times": {"this_property": ["HSE06 single point (12 atoms, 48 k-points): 13 s on 16 vCPUs (AMD EPYC).", "r²SCAN+SOC single point with band energies (12 atoms, 48 k-points, with a search for the band edges over many further k-points): 14 s on 16 vCPUs (AMD EPYC).", "Together these used 7.2 vCPU-minutes.", "Of these, the runs added for a study of the band edges with spin–orbit coupling (methods run: r²SCAN+SOC) used 3.7 vCPU-minutes.", "A calculation may also rest on runs that weren't added for it."]}}